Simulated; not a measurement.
{"series": "Binding of C₆H₅N₃, to give Zn(II) with n × benzotriazole, at a net charge of +2", "what_changes": "the number of ligands, n", "about": "These values are gathered from the members' own records, and the series may have further members that aren't given here. A pair of members is compared in the methods that have both. The methods disagree on it if two put it in opposite orders, each by more than any stated margin, and it's otherwise too close to tell if one is within that margin. Signs are counted likewise. A percentage is null where the mean size is within the margin. Agreement between methods doesn't show that they're right.", "quantities": [{"quantity": "log₁₀ K of binding, with 12 outer waters", "methods_and_checks": ["Single points in def2-TZVPD and SMD water, with any CCSD(T) in a local approximation (DLPNO) and near its basis limit, on B3LYP-D4's structures and vibrations of the lowest forms that a learned potential proposed, at 25 °C. Any CCSD(T) has ωB97M-V's outer waters. All methods share their arrangements, which scatter by about 6 kJ/mol a solute, so small differences between members may be chance. Against 553 binding constants that were measured, or follow from measured constants, ωB97M-V's values with 12 outer waters were 2.5 powers of ten off on average (50% of their mean size), with a mean error of +1.8. The other methods' average misses were: PBE0-D3(BJ) 3.3, r²SCAN-D4 2.9, CCSD(T) 2.5 (on 131). Between like-charged cases that differ only in the ion or the ligand, the 2741 changes were off by 67% of their measured mean size, and 92% of the 1754 of a power of ten or more had the right sign. Within one oxidation state, the 2708 changes were off by 67% of their measured mean size, and 92% of the 1736 of a power of ten or more had the right sign. The check of ωB97M-V, whose marks were 2 powers of ten, 50% and 85%, was missed."], "members": [{"member": "n = 1", "note": "[Zn(H₂O)₆]²⁺ + C₆H₅N₃ ⇌ [Zn(C₆H₅N₃)(H₂O)₅]²⁺ + H₂O.", "ωB97M-V": -0.1, "PBE0-D3(BJ)": -0.5, "r²SCAN-D4": -0.6}, {"member": "n = 2", "note": "[Zn(C₆H₅N₃)(H₂O)₅]²⁺ + C₆H₅N₃ ⇌ [Zn(C₆H₅N₃)₂(H₂O)₄]²⁺ + H₂O. Its record lists a doubt.", "ωB97M-V": 3.9, "PBE0-D3(BJ)": 3.8, "r²SCAN-D4": 3.2}], "agreement": {"margin": 0.5, "all methods": {"on_each_member's_sign": {"agree": 1, "disagree": 0, "too_close_to_tell": 1}, "on_each_pair's_order": {"agree": 1, "disagree": 0}}, "PBE0-D3(BJ) against ωB97M-V": {"on_each_member's_sign": {"agree": 1, "disagree": 0, "too_close_to_tell": 1}, "on_each_pair's_order": {"agree": 1, "disagree": 0}, "mean_difference": -0.25, "mean_absolute_difference_as_percent_of_the_mean_size": 12.5, "mean_absolute_difference_in_changes_between_members_as_percent_of_their_mean_size": 7.5}, "r²SCAN-D4 against ωB97M-V": {"on_each_member's_sign": {"agree": 1, "disagree": 0, "too_close_to_tell": 1}, "on_each_pair's_order": {"agree": 1, "disagree": 0}, "mean_difference": -0.6, "mean_absolute_difference_as_percent_of_the_mean_size": 30.0, "mean_absolute_difference_in_changes_between_members_as_percent_of_their_mean_size": 5.0}}}, {"quantity": "log₁₀ K of binding, with no outer waters", "methods_and_checks": ["Single points in def2-TZVPD and SMD water, with any CCSD(T) in a local approximation (DLPNO) and near its basis limit, on B3LYP-D4's structures and vibrations of the lowest forms that a learned potential proposed, at 25 °C. Each species' form was chosen by ωB97M-V, allowing for outer waters, and so needn't be its lowest without them, or in another method. Against 553 binding constants that were measured, or follow from measured constants, ωB97M-V's values with no outer waters were 9.3 powers of ten off on average (185% of their mean size), with a mean error of +9.3. The other methods' average misses were: PBE0-D3(BJ) 10.0, r²SCAN-D4 10.1, LC-ωPBE-D3(BJ) 10.4, CCSD(T) 9.1 (on 188). Between like-charged cases that differ only in the ion or the ligand, the 2741 changes were off by 121% of their measured mean size, and 93% of the 1754 of a power of ten or more had the right sign. Within one oxidation state, the 2708 changes were off by 120% of their measured mean size, and 93% of the 1736 of a power of ten or more had the right sign. The check of ωB97M-V, whose marks were 2 powers of ten, 50% and 85%, was missed."], "members": [{"member": "n = 1", "note": "[Zn(H₂O)₆]²⁺ + C₆H₅N₃ ⇌ [Zn(C₆H₅N₃)(H₂O)₅]²⁺ + H₂O.", "ωB97M-V": -0.4, "PBE0-D3(BJ)": 0.1, "r²SCAN-D4": -0.4, "LC-ωPBE-D3(BJ)": 0.7}, {"member": "n = 2", "note": "[Zn(C₆H₅N₃)(H₂O)₅]²⁺ + C₆H₅N₃ ⇌ [Zn(C₆H₅N₃)₂(H₂O)₄]²⁺ + H₂O. Its record lists a doubt.", "ωB97M-V": 1.2, "PBE0-D3(BJ)": 1.2, "r²SCAN-D4": 0.8, "LC-ωPBE-D3(BJ)": 2.2}], "agreement": {"margin": 0.5, "all methods": {"on_each_member's_sign": {"agree": 1, "disagree": 0, "too_close_to_tell": 1}, "on_each_pair's_order": {"agree": 1, "disagree": 0}}, "PBE0-D3(BJ) against ωB97M-V": {"on_each_member's_sign": {"agree": 1, "disagree": 0, "too_close_to_tell": 1}, "on_each_pair's_order": {"agree": 1, "disagree": 0}, "mean_difference": 0.25, "mean_absolute_difference_as_percent_of_the_mean_size": 31.2, "mean_absolute_difference_in_changes_between_members_as_percent_of_their_mean_size": 31.2}, "r²SCAN-D4 against ωB97M-V": {"on_each_member's_sign": {"agree": 1, "disagree": 0, "too_close_to_tell": 1}, "on_each_pair's_order": {"agree": 1, "disagree": 0}, "mean_difference": -0.2, "mean_absolute_difference_as_percent_of_the_mean_size": 25.0, "mean_absolute_difference_in_changes_between_members_as_percent_of_their_mean_size": 25.0}, "LC-ωPBE-D3(BJ) against ωB97M-V": {"on_each_member's_sign": {"agree": 1, "disagree": 0, "too_close_to_tell": 1}, "on_each_pair's_order": {"agree": 1, "disagree": 0}, "mean_difference": 1.05, "mean_absolute_difference_as_percent_of_the_mean_size": 131.3, "mean_absolute_difference_in_changes_between_members_as_percent_of_their_mean_size": 6.2}}}, {"quantity": "the product's shortest bond from the centre to that ligand, in Å", "methods_and_checks": ["B3LYP-D4 in C-PCM water, with no outer waters. Each species' form was chosen by ωB97M-V, allowing for outer waters, and so needn't be its lowest without them, or in another method."], "members": [{"member": "n = 1", "note": "In [Zn(C₆H₅N₃)(H₂O)₅]²⁺.", "B3LYP-D4": 2.087}, {"member": "n = 2", "note": "In [Zn(C₆H₅N₃)₂(H₂O)₄]²⁺.", "B3LYP-D4": 2.117}]}]}